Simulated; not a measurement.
{"formula": "K3Cu3Ta2S8", "space_group": "C2/c", "property": "relaxed structure and formation energy", "method": {"name": "r²SCAN+rVV10", "program": "dft"}, "notes": ["A learned potential took the relaxation's first steps, and DFT finished it. No distortion of lower symmetry was looked for, except any that an order of spins or orbitals brings, so the crystal may be unstable against one.", "The values with spin–orbit coupling rest on a further run, with no atom moved. All the others leave it out.", "The hull is built from a list of measured and predicted phases of these elements, in the same method. Most of those were relaxed by a learned potential and then loosely by DFT, which in a few left the potential's cell as it was.", "In our tests the cohesive energies of 22 transition metals missed by 0.4 eV per atom on average, and a compound carries its elements' errors in proportion.", "A label such as K1 counts that element's sites, in the structure's order.", "The formation energy is relative to bcc K, fcc Cu, bcc Ta and orthorhombic S₈.", "Our list of phases has no other structure of this formula, so none was compared.", "r²SCAN+rVV10 puts Cu's and Ag's filled d levels too high, so such a compound's gap is typically 0.6 to 1.1 eV too narrow, and can close."], "values": {"formation_energy_eV_per_atom": -1.118, "energy_above_hull_meV_per_atom": 0, "cohesive_energy_eV_per_atom": 4.65, "band_gap_eV": 2.39, "gap_is_direct": false, "least_direct_gap_eV": 2.49, "density_g_per_cm3": 3.93, "volume_Å3_per_atom": 24.44, "magnetic_order": "none", "formation_energy_with_spin_orbit_eV_per_atom": -1.116, "band_gap_with_spin_orbit_eV": 2.35, "least_direct_gap_with_spin_orbit_eV": 2.46, "dimensions_of_bonding": 3, "is_polar": false, "nearest_neighbours_Å": {"Ta–S": 2.26, "Cu–S": 2.32, "K–S": 3.17}, "neighbours": {"K1": "8 S at 3.24 to 3.45 Å [KS₈ cube]", "K2": "7 S at 3.17 to 3.60 Å [2 more S at 4.01 to 4.10 Å]", "Cu1 and Cu2": "4 S at 2.32 to 2.34 Å and 2 Ta at 2.76 Å [CuS₄ tetrahedron, angles 105 to 115°]", "Ta": "4 S (1 at 2.26, 1 at 2.28 and 2 at 2.30 Å) and 3 Cu at 2.76 Å [TaS₄ tetrahedron]", "S1 and S2": "1 Ta at 2.30 Å, 2 Cu at 2.33 to 2.34 Å and 2 K at 3.31 to 3.60 Å", "S3": "1 Ta at 2.28 Å, 1 Cu at 2.33 Å (Ta–S–Cu 73°) and 4 K at 3.24 to 3.34 Å", "S4": "1 Ta at 2.26 Å, 1 Cu at 2.32 Å (Ta–S–Cu 74°) and 3 K (1 at 3.17, 1 at 3.49 and 1 at 3.54 Å)"}, "shortest_distances_of_other_pairs_Å": {"K–Cu": 3.73, "Cu–Cu": 3.82, "K–Ta": 3.85}, "lowest_mixture_of_other_formulas": [{"formula": "K2CuTaS4", "space_group": "Fddd", "share_of_atoms": 0.5, "formation_energy_eV_per_atom": -1.244, "structure_is_from": "our own calculations"}, {"formula": "KCu2TaS4", "space_group": "Ama2", "share_of_atoms": 0.5, "formation_energy_eV_per_atom": -0.984, "structure_is_from": "OQMD"}], "energy_above_that_mixture_meV_per_atom": -4}, "structure": {"cell": {"a": 23.325, "b": 5.51, "c": 14.196, "beta": 121}, "sites": [["K", "4a", 0, 0, 0], ["K", "8f", 0.1898, 0.4669, 0.0932], ["Cu", "4e", 0, 0.7261, 0.25], ["Cu", "8f", 0.1231, 0.2217, 0.2816], ["Ta", "8f", 0.1269, 0.2785, 0.7807], ["S", "8f", 0.038, 0.4837, 0.1591], ["S", "8f", 0.0916, 0.0425, 0.8753], ["S", "8f", 0.1575, 0.0262, 0.6866], ["S", "8f", 0.2125, 0.4727, 0.3929]], "relaxed_in": "r²SCAN+rVV10", "before_relaxation": {"source": "a calculated one from the Materials Project", "space_group": "C2/c", "cell": {"a": 23.71, "b": 5.539, "c": 14.39, "beta": 120.26}, "sites": [["K", "4a", 0, 0, 0], ["K", "8f", 0.1939, 0.4595, 0.0964], ["Cu", "4e", 0, 0.7213, 0.25], ["Cu", "8f", 0.1217, 0.2177, 0.2808], ["Ta", "8f", 0.125, 0.2826, 0.7794], ["S", "8f", 0.0387, 0.4801, 0.1615], ["S", "8f", 0.0897, 0.0475, 0.872], ["S", "8f", 0.1556, 0.0307, 0.6865], ["S", "8f", 0.2086, 0.4697, 0.3895]]}}, "notes_on_the_results": {"notes": ["Through its 4 S, Cu1 shares edges with 2 Ta, and corners with 4 Cu (Cu–S–Cu 110 to 111°). Through its 4 S, Cu2 shares edges with 2 Ta, and corners with 2 Cu (Cu–S–Cu 110 to 111°). Through its 4 S, Ta shares edges with 3 Cu. That count leaves out K.", "The relaxed crystal is itself among the listed phases, one from the Materials Project, and the Materials Project or the COD lists a sample in its space group.", "No moments survive from a start with parallel spins.", "The band gap is indirect, from a point near k = (0, 0.5, 0) to the zone-boundary point k = (1, 0, 0). The least direct gap lies at a point near k = (0, 0.49, 0). Here k is in the reciprocal axes of the conventional cell."], "on_the_method": {"known_error": "On compounds with a large volume per atom in our tests, it missed measured formation enthalpies by 0.06 eV per atom and volumes by 1.7% on average. Its competing phases and elements may have used any of our builds. Put on one zero, their energies agreed within 0.13 meV per atom in nine of ten, but about one magnetic run in fifty ended in another state."}}, "run_times": {"relaxation_and_ground_state": ["The learned potential PET-MAD, first guess at the structure, which DFT may not use (32 atoms): 13 s on 4 vCPUs (AMD EPYC).", "r²SCAN+rVV10 single point, 2 runs (32 atoms): 14 s (16 k-points, spin-polarised) and 20 s (60 k-points) on 16 vCPUs (AMD EPYC).", "r²SCAN+rVV10 single point (32 atoms, 12 k-points): 20 s on 4 vCPUs (AMD EPYC).", "r²SCAN+rVV10 relaxation (32 atoms, 16 k-points, 6 steps): 24 s on 16 vCPUs (AMD EPYC).", "r²SCAN+rVV10 single point with band energies, 2 runs (32 atoms, 16 k-points): 23 s (bands at 47 k-points) and 40 s (bands at 60 k-points) on 16 vCPUs (AMD EPYC).", "r²SCAN+rVV10+SOC single point with band energies (32 atoms, 12 k-points, bands at 14 k-points): 34 s on 16 vCPUs (AMD EPYC).", "Together these used 44 vCPU-minutes."]}}